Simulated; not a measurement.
{"formula": "BeO", "space_group": "P4_2/mnm", "property": "band gap under pressure", "method": {"name": "r²SCAN, from cells of slightly less and more volume with the shape and atoms relaxed, at 0 K", "program": "dft", "known_error": "In our tests of r²SCAN on nine mostly stiff crystals without moments, the gap's dE/d ln V was on average 1.0 eV from the measured one and its dE/dP 7 meV per GPa, though a soft crystal's error per GPa can be many times that."}, "notes": ["The remaining notes are on the crystal's structure and ground state.", "A real form can lie above another if it is made at high pressure or temperature. DFT can also misrank two forms, as r²SCAN puts rutile above anatase, and hcp Co above bcc.", "The gap in r²SCAN is typically 20 to 30% too narrow, by our tests."], "caution": "The crystal's structure or ground state is in some doubt; see the notes after the results.", "structure": {"cell": {"a": 4.604, "c": 2.683}, "sites": [["Be", "4f", 0.1733, 0.1733, 0], ["O", "4g", 0.1888, 0.8112, 0]], "relaxed_in": "r²SCAN", "starting_structure": "a calculated one from the Materials Project"}, "values": {"gap_slope_with_pressure_meV_per_GPa": 44.1, "gap_slope_with_log_volume_eV": -9.33, "least_direct_gap_slope_with_log_volume_eV": -9.45, "hydrostatic_bulk_modulus_GPa": 211}, "measured": ["Measured on BeO (P63mc): bulk modulus 212 GPa.", "Measured on BeO (P63mc): bulk modulus 224 GPa (room temperature or extrapolated to static limit).", "Measured on BeO (P63mc): bulk modulus 220 GPa."], "ground_state": {"method": "r²SCAN", "program": "dft", "energy_above_hull_meV_per_atom": 15, "band_gap_eV": 8.09, "magnetic_order": "none"}, "notes_on_the_results": {"notes": ["With 2% less and more volume (steps of 0.02 in ln V), and the shape and atoms relaxed, the pressure changes by +4.38 and −4.07 GPa, which is a bulk modulus of 211 GPa. Each 1% of volume changes a by 0.37% and c by 0.26%.", "The r²SCAN gap changes by +188 meV when squeezed and by −186 meV when stretched, so dE/d ln V is −9.33 eV and dE/dP is 44.1 meV per GPa.", "The least direct gap changes by +190 meV when squeezed and by −188 meV when stretched, so its dE/d ln V is −9.45 eV and its dE/dP is 44.7 meV per GPa.", "The remaining notes are on the crystal's structure and ground state.", "The crystal lies 15 meV per atom above another structure of this formula, a measured one (COD 9008861) in space group P6_3mc."]}, "run_times": {"this_property": ["r²SCAN relaxation in a fixed cell, 5 runs (8 atoms, 648 k-points): from 5 s (1 step) to 12 s (4 steps) on 4 vCPUs (Intel Xeon), summing to 39 s.", "r²SCAN single point with band energies, 3 runs (8 atoms, 160 k-points): from 3 s (bands at 68 k-points) to 3 s (bands at 62 k-points) on 4 vCPUs, summing to 9 s.", "Together these used 3.2 vCPU-minutes."]}}